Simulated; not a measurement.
{"formula": "ScMgRh4Al2", "space_group": "P4/mmm", "property": "optical response and colour of a metal", "method": {"name": "r²SCAN", "program": "dft", "known_error": "In our tests on 21 metals, its reflectance near 633 nm missed the measured one by 4 percentage points in the median, but by 19 to 28 in copper, TiN and AuAl₂, and in an earlier test by 38 in VN."}, "notes": ["The spectrum is that of independent particles, without local fields or spin–orbit coupling. The free electrons' damping isn't calculated, but taken as 0.1 eV. The transitions between bands are smeared by 0.1 eV, and their lifetimes, which would smooth peaks and dips, are left out.", "A reflectance is a flat surface's at normal incidence, and the colour is that of its mirror reflection in daylight. They and ε are means over polarisations. The film is free-standing and has that mean ε, and the sunlight is AM1.5G. The sphere is far smaller than the wavelength, and a value for a range is a mean over photon energy. The dip is the lowest clear local minimum from 390 to 750 nm, and its place is only rough.", "The lowest plasmon is taken as the first energy at which ε₁ rises through zero with an ε₂ under 2, or under 5 if that zero is sharp. The strongest peak of energy loss can lie far higher. Over 8 eV ε₁ often grazes zero, so the plasmon can be many eV wide, and another zero could have counted. Its energy hasn't been tested against measurement."], "values": {"unscreened_plasma_energy_of_free_electrons_eV": 4.27, "least_unscreened_plasma_energy_over_polarisations_eV": 4.18, "polarisation_of_plasmon_and_onset": "none, as they are those of the mean ε", "lowest_plasmon_eV": 17.22, "interband_onset_eV": null, "reflectance_percent": {"450 nm": 38, "550 nm": 55, "633 nm": 55, "650 nm": 55}, "permittivity_at_633_nm": {"ε1": -0.34, "ε2": 21}, "dip_in_reflectance": {"wavelength_nm": 460, "reflectance_percent": 37}, "interband_ε2": {"0.5 eV": 32, "0.75 eV": 32, "1 eV": 32, "1.25 eV": 27, "1.5 eV": 22, "2 eV": 20, "3 eV": 13, "5 eV": 9.7}, "plasmonic_quality_−ε1/ε2_at_633_nm": 0.02, "colour_CIELAB": {"L*": 79, "a*": -4, "b*": 15, "C*": 16}, "sunlight_absorbed_by_an_opaque_piece_percent": 45, "daylight_through_a_10_nm_film_percent": 27, "width_of_hyperbolic_range_eV": 0.0, "absorption_of_a_small_sphere_in_water_um2_per_um3": {"400 to 700 nm": 18, "700 to 1350 nm": 5.7}, "mean_interband_ε2_from_800_to_2500_nm": 30}, "structure": {"cell": {"a": 4.322, "c": 6.117}, "sites": [["Sc", "1a", 0, 0, 0], ["Mg", "1d", 0.5, 0.5, 0.5], ["Rh", "4i", 0, 0.5, 0.2537], ["Al", "1b", 0, 0, 0.5], ["Al", "1c", 0.5, 0.5, 0]], "relaxed_in": "r²SCAN", "starting_structure": "a calculated one from the Open Quantum Materials Database"}, "ground_state": {"method": "r²SCAN", "program": "dft", "energy_above_hull_meV_per_atom": 0, "magnetic_order": "none"}, "notes_on_the_results": {"notes": ["The DFT code found the electrons' ground state again for the spectrum, with its own PAW datasets, at the structure that an earlier build had relaxed. The spectrum's ε₁ includes, at each photon energy, the part from the empty bands above those that are summed, and from the atoms' cores where their datasets allow that.", "The free electrons' plasma energy is 4.27 eV (4.2 across c and 4.4 along c). The mean ε₁ first rises through zero at 1.60 eV, but with an ε₂ of 21 that is too damped to count as a plasmon. The lowest zero that is sharp, or has little loss, is the plasmon at 17.22 eV.", "Up to 8 eV, the mean ε₂ of the transitions between bands has a local peak of 12 at 3.0 eV. It is already over 1 at 0.3 eV, the lowest energy that is looked at, so no onset is given. A clear window, in which it stays under 1 just above the plasmon, is looked for only where the plasmon lies under 5 eV.", "At 633 nm, by axis, ε is −3.0 + 20i across c and 5.0 + 22i along c. Depending on the polarisation, it reflects 57% across c and 52% along c, a contrast of 5 points.", "Between 0.5 and 5 eV, a small sphere of it in water absorbs with its most prominent peak at 2.56 eV, where its cross-section for each volume is 27 μm² per μm³ and ε is −0.60 + 8.3i for the polarisation that absorbs most. By 5 eV that cross-section has risen further, to 47. The sphere's plasmon needs ε₁ near −3.5 and a small ε₂.", "From 1.54 eV to 2.16 eV, ε₁ is negative for one polarisation and positive for another, and that is the widest of several such stretches. But to count as hyperbolic it has to be larger in size than ε₂ in both, and no such range is 0.05 eV wide. Within that stretch it comes nearest at 2.00 eV, where ε is −3.4 + 20i across c and 3.8 + 22i along c.", "ε₁ only grazes zero at the plasmon of 17.22 eV, so a small change in ε₁ would remove that crossing. At energies just above the plasmon it stays under 0.02, and it turns negative again at 17.40 eV. Its widest positive stretch after that is from 18.25 eV to the spectrum's end, at 24.00 eV."]}, "run_times": {"this_property": ["r²SCAN single point with independent-particle optics (8 atoms, 490 k-points, 61 empty bands, k·p interpolation between 245 of the k-points): 71 s on 16 vCPUs (Intel Xeon)."]}}